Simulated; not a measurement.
{"formula": "BaInP", "space_group": "Pnma", "property": "relaxed structure and formation energy", "method": {"name": "r²SCAN+rVV10", "program": "dft", "known_error": "On compounds with a large volume per atom in our tests, it missed measured formation enthalpies by 0.06 eV per atom and volumes by 1.7% on average. Its competing phases and elements may have used any of our builds. Put on one zero, their energies agreed within 0.13 meV per atom in nine of ten, but about one magnetic run in fifty ended in another state."}, "notes": ["A learned potential took the relaxation's first steps, and DFT finished it. No distortion of lower symmetry was looked for, except any that an order of spins or orbitals brings, so the crystal may be unstable against one.", "The hull is built from a list of measured and predicted phases of these elements, in the same method. Most of those were relaxed by a learned potential and then loosely by DFT, which in a few left the potential's cell as it was.", "The states at the Fermi level are averaged over about 0.1 eV.", "The formation energy is relative to bcc Ba, fcc In and black P (measured enthalpies usually start from red P or else from white P, which lies higher).", "Our list of phases has no other structure of this formula, so none was compared."], "structure": {"cell": {"a": 7.649, "b": 5.006, "c": 9.375}, "sites": [["Ba", "4c", 0.1314, 0.25, 0.1604], ["In", "4c", 0.4916, 0.25, 0.9206], ["P", "4c", 0.1582, 0.25, 0.821]], "relaxed_in": "r²SCAN+rVV10", "before_relaxation": {"source": "a calculated one from the Alexandria database", "space_group": "Pnma", "cell": {"a": 7.773, "b": 5.024, "c": 9.55}, "sites": [["Ba", "4c", 0.1317, 0.25, 0.1584], ["In", "4c", 0.4895, 0.25, 0.9187], ["P", "4c", 0.1584, 0.25, 0.8203]]}}, "values": {"formation_energy_eV_per_atom": -0.967, "energy_above_hull_meV_per_atom": 0, "cohesive_energy_eV_per_atom": 3.77, "band_gap_eV": 0.0, "states_at_fermi_level_per_eV_per_atom": 0.06, "unenhanced_sommerfeld_coefficient_mJ_per_K2_per_mol_of_atoms": 0.13, "density_g_per_cm3": 5.24, "volume_Å3_per_atom": 29.92, "magnetic_order": "none", "dimensions_of_bonding": 3, "is_polar": false, "nearest_neighbours_Å": {"In–P": 2.6, "Ba–P": 3.19}, "neighbours": {"Ba": "5 P (1 at 3.19, 2 at 3.34 and 2 at 3.35 Å) [distorted BaP₅ square pyramid]", "In": "2 P at 2.60 and 2.72 Å and 2 In at 2.91 Å", "P": "2 In at 2.60 and 2.72 Å (139° apart) and 5 Ba (1 at 3.19, 2 at 3.34 and 2 at 3.35 Å)"}, "shortest_distances_of_other_pairs_Å": {"Ba–In": 3.56}, "lowest_mixture_of_other_formulas": [{"formula": "Ba3In2P4", "space_group": "C2/c", "share_of_atoms": 0.429, "formation_energy_eV_per_atom": -1.027, "structure_is_from": "the Materials Project"}, {"formula": "Ba3InP3", "space_group": "Pnma", "share_of_atoms": 0.333, "formation_energy_eV_per_atom": -1.162, "structure_is_by_analogy": true}, {"formula": "BaIn4", "space_group": "I4/mmm", "share_of_atoms": 0.238, "formation_energy_eV_per_atom": -0.516, "structure_is_from": "the Materials Project"}], "energy_above_that_mixture_meV_per_atom": -17}, "notes_on_the_results": {"notes": ["Through its 5 P, Ba shares edges with 6 Ba, and corners with 8 Ba (Ba–P–Ba 119 to 155°). That count leaves out In.", "The relaxed crystal is itself among the listed phases, one from Alexandria.", "No moments survive from a start with parallel spins.", "It has no gap, as the valence and conduction bands overlap, by at least 0.27 eV."]}, "run_times": {"relaxation_and_ground_state": ["The learned potential PET-MAD, first guess at the structure, which DFT may not use (12 atoms): 13 s on 4 vCPUs (Intel Xeon).", "r²SCAN+rVV10 single point, 3 runs (12 atoms): from 10 s (96 k-points, light settings) to 26 s (240 k-points) on 4 vCPUs, summing to 52 s.", "r²SCAN+rVV10 single point (12 atoms, 96 k-points, spin-polarised, light settings): 5 s on 16 vCPUs (AMD EPYC).", "r²SCAN+rVV10 relaxation (12 atoms, 108 k-points, 6 steps): 25 s on 16 vCPUs (Intel Xeon).", "r²SCAN+rVV10 single point with band energies, 3 runs (12 atoms, 144 k-points): from 12 s (bands at 17 k-points) to 52 s (bands at 135 k-points) on 4 vCPUs, summing to 86 s.", "r²SCAN+rVV10 single point with band energies (12 atoms, 144 k-points, bands at 391 k-points): 29 s on 16 vCPUs (Intel Xeon).", "Together these used 26 vCPU-minutes."]}}